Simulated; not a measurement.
{"formula": "V2RhPt", "space_group": "P4/mmm", "property": "magnetocrystalline anisotropy and orbital moments", "method": {"name": "r²SCAN with spin–orbit coupling, in the projected form, by second variation, summed by tetrahedra, without the spins' canting", "program": "dft", "known_error": "On 20 ferromagnetic metals in our tests, given their measured structures and orders, it had the measured easy direction for 16 and the anisotropy constant within a factor of two for 10, but another order can reverse its sign. r²SCAN has no unique form for spins that can tilt. On 60 random magnets with small cells, in the DFT code but with smearing, older PAW data and coarser k-meshes, the spin–orbit part in its multicollinear form, which we trust less, differed from the projected form's by a median of 21%, and had the other sign for 6."}, "notes": ["In the calculated order, spins are opposed in all of the V–V pairs at 2.71 Å and in none at 3.76 Å. The real crystal's pattern can be another.", "With so heavy an element, second variation can be a third off a self-consistent result.", "The anisotropy is for 0 K, and includes the dipolar energy. We haven't tested the orbital moments against measurements.", "The remaining notes are on the crystal's structure and ground state.", "r²SCAN can give a metal moments that are too large, or that the real one lacks, and can choose the wrong order."], "values": {"anisotropy_constant_MJ_per_m3": 1.18, "anisotropy_energy_meV_per_magnetic_atom": 0.2, "easy_axis": "c", "direction_is_clear_of_the_k_point_error": true, "orbital_moments_μB": {"spins along c": {"V": -0.003}, "spins along a": {"V": -0.001}}}, "structure": {"cell": {"a": 3.837, "c": 3.756}, "sites": [["V", "2e", 0, 0.5, 0.5], ["Rh", "1a", 0, 0, 0], ["Pt", "1c", 0.5, 0.5, 0]], "relaxed_in": "r²SCAN", "starting_structure": "a calculated one from the Alexandria database"}, "ground_state": {"method": "r²SCAN", "program": "dft", "energy_above_hull_meV_per_atom": 16, "magnetic_order": "antiferromagnetic"}, "notes_on_the_results": {"notes": ["Spin–orbit coupling is added to the collinear state by second variation. In r²SCAN the spin moments within atomic spheres are V ±0.81 μB.", "The easy axis is c. Spins at right angles to it, along a, cost 0.204 meV per magnetic atom more, so K = 1.18 MJ/m³, to within about 0.09 from the k-points and how they are summed.", "In meV per magnetic atom, the energy along a less that along c is made of +0.169 from spin–orbit coupling in second variation with smearing, +0.031 from removing the smearing and +0.005 from the dipolar fields between the atoms (without a sample's shape). Half the change in each element's spin–orbit energy is V +0.020, Rh +0.031, Pt +0.103. That splits what two elements cause together equally between them, and would add up to the first part if second order were exact.", "Orbital moments are means over a site's atoms, projected on orthogonalised (Löwdin) atomic orbitals, in second variation, and positive where parallel to the atom's spin.", "The dipolar part is summed over the spin density of the run without spin–orbit coupling. It leaves out each atom's field on itself, taking an atom to be all the points that lie nearest to it.", "In its projected form, r²SCAN sees the spin density only along the direction that is being tested, so a tilt of the spins away from that direction has no exchange field. Symmetry lets the spins cant when they lie along some of these directions. The projected form leaves out the energy of that canting, which can exceed the whole anisotropy, and reverse its sign.", "The finest k-mesh has 18,522 points. The directions' energies are summed on it by tetrahedra, which have no smearing but converge more slowly with the k-mesh. The density, the spin and orbital moments and the elements' shares have a Gaussian smearing of 0.1 eV. The PAW data and the cutoff, of 627 eV, are the defaults of the DFT code."]}, "run_times": {"this_property": ["r²SCAN single point (4 atoms, 686 k-points, spin-polarised): 16 s on 4 vCPUs (Intel Xeon).", "NumPy and SciPy, dipolar sum over the spin density: 2 s on 4 vCPUs (Intel Xeon).", "r²SCAN single point with force-theorem magnetic anisotropy, continued from the converged state, 2 runs (4 atoms, 686 k-points, spin-polarised): 1.8 min (5,488-point k-mesh for the non-self-consistent bands) and 3.6 min (18,522-point k-mesh for the non-self-consistent bands) on 4 vCPUs (Intel Xeon).", "Together these used 23 vCPU-minutes."]}}